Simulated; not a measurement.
{"formula": "SrFeCoSi2", "space_group": "I-4m2", "property": "magnetic ground state among collinear orders", "method": {"name": "r²SCAN", "program": "dft", "known_error": "On metals of V to Ni other than oxides and halides in our tests, it told rightly whether a magnet has a net moment or is an antiferromagnet in 82 of 96, made strong magnets' net moments 14% too large on average, and gave moments to 13 of 22 that have no magnetic order. Its competing phases and elements may have used any of our builds. Put on one zero, their energies agreed within 0.13 meV per atom in nine of ten, but about one magnetic run in fifty ended in another state."}, "notes": ["The moments are spins alone, and a site's is that within a sphere whose radius is about 0.4 of its atom's shortest bond.", "Moments that are too large can reverse the polarisation's sign, as they do in iron.", "r²SCAN puts the magnetic metals Cr, Fe and Co too low in energy beside many of their compounds, so one that has been made can seem unstable, most of all where that element is among its competing phases.", "In our tests r²SCAN made most magnetic metals' net moments too large, a few by over half. A weak moment can be several times too large, and even a large one may not be real."], "caution": "Some of these results are doubtful; see the notes after them.", "values": {"magnetic_order": "ferrimagnetic", "kind_of_order_is_decided_in_this_method": false, "net_moment_μB_per_formula_unit": 0.63, "magnetisation_T": 0.086, "site_moments_μB": {"Fe": 1.41, "Co": -0.75}, "spin_polarisation_at_fermi_level_percent": -27, "list_of_orders": [{"order": "the ground state's order (spins opposed in all of the Co–Fe pairs at 2.84 Å, none of the Fe–Fe pairs at 4.01 Å and all of the Co–Fe pairs at 5.29 Å)", "energy_meV_per_magnetic_atom": 0}, {"order": "spins opposed in all of the Co–Fe pairs at 2.84 Å, none of the Fe–Fe pairs at 4.01 Å and none of the Co–Fe pairs at 5.29 Å", "energy_meV_per_magnetic_atom": 2.9}, {"order": "spins opposed in half of the Fe–Fe pairs at 4.01 Å (no moment on Co)", "energy_meV_per_magnetic_atom": 8.0}]}, "structure": {"cell": {"a": 4.01, "c": 10.572}, "sites": [["Sr", "2a", 0, 0, 0], ["Fe", "2c", 0, 0.5, 0.25], ["Co", "2d", 0, 0.5, 0.75], ["Si", "4e", 0, 0, 0.3491]], "relaxed_in": "r²SCAN", "starting_structure": "a calculated one from the Alexandria database"}, "ground_state": {"method": "r²SCAN", "program": "dft", "energy_above_hull_meV_per_atom": 108}, "notes_on_the_results": {"notes": ["By their coarse meshes of k-points, the list's energies can be several meV off.", "The polarisation is averaged over about 0.1 eV, and is negative since it favours the minority spin.", "The magnetic order is undecided, since the lowest states are too close to rank with confidence. One of them has opposed spins and no net moment, and the values are for another. Spins are opposed in all of the Co–Fe pairs at 2.84 Å and in none of the Co–Co pairs at 4.01 Å.", "This is the lowest state found from 15 collinear starts. The list's distances and energies, per Fe or Co atom, are from rougher runs with fewer k-points, on the structure relaxed from parallel spins. Some spins of a parallel start turned over by themselves, so there is no relaxed parallel state to compare with. The list leaves out further states, from +30 up."]}}